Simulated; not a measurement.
{"step": "CHNH2* → CNH2* + H*", "face": "NbSi₂(10-12)", "about": "Part of a network of reactions for the thermal atomic layer deposition of NbSi2 on itself. The slab was cut from the crystal at rev-vdW-DF2's lattice (a = 4.810, c = 6.607 Å), and is 7.6 Å thick, with its lowest 52% of atoms held and Si outermost. In rev-vdW-DF2 it had the lowest surface energy, by only 1 to 3%, of 24 endings of 6 low-index faces that aren't polar, each in its smallest cell, at chemical potentials midway between those of the film's equilibria with its two neighbouring solids. In rev-vdW-DF2's tests of this slab with Cl, CO and an adatom, a finer k-mesh than the energies' moved an energy of adsorption by up to 0.006 eV (0.5%), a wider cell (where the site was the same) by 0.01 eV (1.0%), and more held layers by 0.03 eV (2.5%), where the percentages are of those energies' mean size.", "method": "Plane-wave PAW DFT in our DFT code. rev-vdW-DF2 made the structures and vibrations, from starts that learned potentials proposed, and r²SCAN+rVV10, optB88-vdW and RPBE are single points on those structures. optB88-vdW is close kin to rev-vdW-DF2, so their agreement shows little, and RPBE has no dispersion, so it binds large fragments too weakly. A star marks what is adsorbed. Each fragment is alone in its cell on a clean face, where a film that grows is crowded and rough. Energies are electronic, with no zero-point energy unless they say so. The slab is Nb27Si60, with its lowest 45 atoms held, in a cell of 1.53 nm² by 22.5 Å, with a dipole correction. Its k-mesh is 2×2 shifted for structures and 3×3 shifted for energies, which are extrapolated from a Gaussian smearing of 0.2 eV. Each energy had a search for lower electronic states. rev-vdW-DF2's also tested for a magnet, and the other methods have spin only where it found one. Wavenumbers are with the slab held still, so by the reduced mass the stretch of a bond to one of its atoms is too low, by up to about half where that atom is much the lighter. Reactants and products are each at their lowest found, and apart, from runs that aren't among those timed here. Atoms count as bonded within 1.22 times the sum of their covalent radii plus 0.1 Å, and hollows of different stacking aren't told apart.", "search": "The learned potential PET-MAD began 18 scans and 40 guesses with the bonds half made, and refined the lowest, which it also tried at 24 other places. Another learned potential climbed from 32 copies of the lowest tops. DFT tried 3 of the lowest paths, and a lower one may exist. Moves between sites and conformers are taken to be faster than the step. One calculator jumped between all these structures, which is the likely cause of any warning on its trajectory's energy.", "known_errors": ["Against 15 barriers of small molecules on Ru, Rh, Ir and NiAl, derived from measurements (three are those of functionals that match molecular beams, one of them RPBE), the mean absolute error was 0.41 eV (46% of the mean size) in rev-vdW-DF2, 0.50 (55%) in r²SCAN+rVV10, 0.35 (39%) in optB88-vdW and 0.16 (18%) in RPBE. On average rev-vdW-DF2 put the 7 from the gas 0.56 eV (77%) too low, the 5 splittings on the surface 0.29 eV (31%) too low and the 3 recombinations 0.28 eV (22%) too high. In rev-vdW-DF2, 29 differences between them of over 0.2 eV (0.87 on average) were 58% off, and 86% had the right sign. So rev-vdW-DF2 missed our pass mark (0.2 eV and 25%, with differences under 50% off and 85% right in sign). RPBE met it. Trends between faces are barely tested. No measured case had a halogen, a precursor or a large ligand, or was on Mo or a silicide.", "A random 162 steps were searched again on PET-MAD alone, about three times as hard and from another seed. In rev-vdW-DF2 its top was over 0.1 eV lower (about 14% of a typical barrier) in 24, and that much higher in 11. Only 10 of the lower ones were converged saddles that lead to the products, and those were at most 0.5 eV lower.", "As a test of the program alone, VASP made r²SCAN+rVV10 single points on the same structures for 1099 steps of smaller fragments without spin. Its barriers differed from our DFT code's by a mean 0.004 eV (0.6% of their mean size), and by at most 0.03."], "outcome": "The top is a saddle that was converged on DFT's forces, with a negative curvature along its mode. DFT relaxations from its two sides gave the structures before and after it. Those could stop at 0.05 eV/Å, so either may be a shelf and no true minimum.", "top_above_the_reactants_eV": {"rev-vdW-DF2": 0.73, "r²SCAN+rVV10": 0.82, "optB88-vdW": 0.85, "RPBE": 0.75, "range": "0.12 eV, 15% of their mean size (0.12 eV without RPBE)"}, "reaction_energy_eV": {"rev-vdW-DF2": -0.06, "r²SCAN+rVV10": -0.05, "optB88-vdW": 0.0, "RPBE": 0.01, "range": "0.07 eV, of values near zero (0.06 eV without RPBE)", "signs": "too near zero to tell"}, "rates": {"about": "By transition-state theory, at kT/h over the highest in free energy of the top and the two sides, with no tunnelling, diffusion or count of equivalent paths. Where two fragments meet, a constant is per site, and is to be multiplied by both coverages. The adsorbate's atoms vibrate harmonically on a rigid slab, with imaginary modes and those under 50 cm⁻¹ raised to that, which understates the entropy of what is loosely bound.", "°C": [200, 300, 400], "forward": {"rev-vdW-DF2_zero_point_change_to_the_top_eV": -0.14, "rev-vdW-DF2_prefactor_over_the_top_at_300_°C_per_s": "8.3e+12", "log10_rate_constant_per_s": {"rev-vdW-DF2": [6.6, 7.8, 8.6], "r²SCAN+rVV10": [5.6, 6.9, 7.9], "optB88-vdW": [5.3, 6.7, 7.7], "RPBE": [6.3, 7.5, 8.4], "range": [1.3, 1.1, 0.9], "range_without_RPBE": [1.3, 1.1, 0.9]}}, "backward": {"rev-vdW-DF2_zero_point_change_to_the_top_eV": -0.04, "rev-vdW-DF2_prefactor_over_the_top_at_300_°C_per_s": "7.2e+12", "log10_rate_constant_per_s": {"rev-vdW-DF2": [4.8, 6.3, 7.3], "r²SCAN+rVV10": [3.9, 5.5, 6.6], "optB88-vdW": [4.1, 5.7, 6.8], "RPBE": [5.2, 6.6, 7.6], "range": [1.3, 1.1, 1.0], "range_without_RPBE": [0.9, 0.8, 0.7]}}}, "in_rev-vdW-DF2": {"apart": {"CHNH2*": "C to 2 Nb and 1 Si; N to 1 Nb", "CNH2*": "C to 2 Nb and 1 Si; N to 1 Nb", "H*": "H to 1 Nb and 1 Si"}, "along_the_path": {"before": {"eV_against_the_top_on_the_structures_mesh": -0.43, "parting_C1–H2_Å": 1.14, "bonded": "C to 2 Nb and 1 Si; H to 1 Nb; N to 1 Nb"}, "top": {"eV_against_the_top_on_the_structures_mesh": 0.0, "parting_C1–H2_Å": 1.55, "bonded": "C to 2 Nb and 1 Si; H to 1 Nb; N to 1 Nb"}, "after": {"eV_against_the_top_on_the_structures_mesh": -0.54, "parting_C1–H2_Å": 2.46, "bonded": "C to 2 Nb and 1 Si; H to 1 Nb and 1 Si; N to 1 Nb"}}, "at_the_top": {"bonds_to_the_slab_Å": {"C1–Si(s)": [1.82], "C1–Nb(s)": [2.2, 2.3], "H2–Nb(s)": [1.85], "N3–Nb(s)": [2.38]}, "own_bonds_Å": {"C1–N3": 1.41, "N3–H4": 1.02, "N3–H5": 1.03}, "bader_charge_e": -1.32, "bader_charges_e": {"C1": -0.88, "H2": -0.13, "N3": -1.09, "H4": 0.4, "H5": 0.38}, "work_function_eV": {"clean": 4.98, "with_it": 4.48}, "d_band_centre_of_the_bonded_atoms_when_clean_eV": 0.62, "largest_move_of_a_slab_atom_Å": 0.27, "wavenumbers_cm-1": "1021i 220 247 370 428 527 567 698 756 1126 1170 1561 1697 3265 3428", "structure_Å": "C1 0.00 0.00 0.66; H2 -0.58 -1.42 0.85; N3 -1.08 0.68 1.27; H4 -0.85 1.47 1.89; H5 -1.85 0.11 1.63; Nb(s) -0.98 1.17 -1.06; Nb(s) 0.36 -1.68 -0.72; Si(s) 1.54 0.82 0.16"}}, "doubts": ["Some of these results are doubtful; see the notes after them."], "notes_on_the_results": {"doubts": ["CHNH2* moves an atom of the slab by 1.05 Å, so it doesn't simply lie on the face as that was cut.", "CNH2* moves an atom of the slab by 0.78 Å, so it doesn't simply lie on the face as that was cut."]}, "run_times": ["a search for a fragment's poses with the learned potential PET-MAD (92 atoms): 124 s on 16 vCPUs (AMD EPYC).", "a search for a step's saddles with the learned potential PET-MAD (92 atoms): 1,024 s on 16 vCPUs (AMD EPYC).", "rev-vdW-DF2 search for a saddle and its ends in our DFT code, with the learned potential PET-MAD choosing the steps, 2 runs (92 atoms): 529 to 1,003 s each on 16 vCPUs (AMD EPYC, Intel Xeon).", "rev-vdW-DF2 relaxation of a slab in our DFT code (87 atoms): 33 s on 16 vCPUs (AMD EPYC).", "rev-vdW-DF2 single point on a slab in our DFT code, with a search for lower electronic states, 3 runs (87 to 92 atoms): 16 to 411 s each on 16 vCPUs (AMD EPYC, Intel Xeon).", "r²SCAN+rVV10 single point on a slab in our DFT code, with a search for lower electronic states, 2 runs (87 to 92 atoms): 117 to 126 s each on 16 vCPUs (AMD EPYC).", "optB88-vdW single point on a slab in our DFT code, with a search for lower electronic states, 2 runs (87 to 92 atoms): 36 to 63 s each on 16 vCPUs (AMD EPYC, Intel Xeon).", "RPBE single point on a slab in our DFT code, with a search for lower electronic states, 2 runs (87 to 92 atoms): 31 to 38 s each on 16 vCPUs (AMD EPYC).", "searches for saddles and their ends with a learned potential, and not DFT (92 atoms): 18 s on one shared H100.", "rev-vdW-DF2 force constants of an adsorbate by finite differences in our DFT code (92 atoms): 1,225 s on 16 vCPUs (Intel Xeon)."]}